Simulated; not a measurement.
{"formula": "La2Pd2Au", "space_group": "Cmmm", "property": "relaxed structure and formation energy", "method": {"name": "r²SCAN", "program": "dft", "known_error": "On alloys and other crystals with few anions or none in our tests, it missed measured formation enthalpies by 0.05 eV per atom and volumes by 1.5% on average. Its competing phases and elements may have used one too. Put on one zero, their energies agreed within 0.13 meV per atom in nine of ten, but about one magnetic run in fifty ended in another state."}, "notes": ["A learned potential took the relaxation's first steps, and DFT finished it. No distortion of lower symmetry was looked for, except any that an order of spins or orbitals brings, so the crystal may be unstable against one.", "The values with spin–orbit coupling rest on a further run, with no atom moved. All the others leave it out.", "The hull is built from a list of measured and predicted phases of these elements, in the same method. Most of those were relaxed by a learned potential and then loosely by DFT, which in a few left the potential's cell as it was.", "In our tests the cohesive energies of 22 transition metals missed by 0.4 eV per atom on average, and a compound carries its elements' errors in proportion.", "The states at the Fermi level are averaged over about 0.1 eV.", "The formation energy is relative to double hcp La, fcc Pd (ferromagnetic in r²SCAN, unlike the real metal; the moments lower it by about 10 meV per atom) and fcc Au."], "caution": "Some of these results are doubtful; see the notes after them.", "structure": {"cell": {"a": 4.114, "b": 15.003, "c": 3.876}, "sites": [["La", "4i", 0, 0.1255, 0], ["Pd", "4j", 0, 0.3115, 0.5], ["Au", "2c", 0.5, 0, 0.5]], "relaxed_in": "r²SCAN", "before_relaxation": {"source": "a guess, made by putting other elements into another crystal's structure, and relaxing or resizing it with learned potentials", "space_group": "Cmmm", "cell": {"a": 4.18, "b": 14.819, "c": 3.848}, "sites": [["La", "4i", 0, 0.1276, 0], ["Pd", "4j", 0, 0.3108, 0.5], ["Au", "2c", 0.5, 0, 0.5]]}}, "values": {"formation_energy_eV_per_atom": -0.886, "energy_above_hull_meV_per_atom": 3, "cohesive_energy_eV_per_atom": 4.78, "band_gap_eV": 0.0, "states_at_fermi_level_per_eV_per_atom": 0.68, "unenhanced_sommerfeld_coefficient_mJ_per_K2_per_mol_of_atoms": 1.61, "density_g_per_cm3": 9.55, "volume_Å3_per_atom": 23.92, "magnetic_order": "none", "formation_energy_with_spin_orbit_eV_per_atom": -0.889, "band_gap_with_spin_orbit_eV": 0.0, "states_at_fermi_level_with_spin_orbit_per_eV_per_atom": 0.68, "dimensions_of_bonding": 3, "is_polar": false, "nearest_neighbours_Å": {"Pd–Pd": 2.76, "Pd–Au": 2.83, "La–Pd": 2.98}, "neighbours": {"La": "6 Pd (4 at 2.98 and 2 at 3.40 Å), 4 Au at 3.40 Å and 3 La (1 at 3.77 and 2 at 3.88 Å)", "Pd": "2 Pd at 2.76 Å, 1 Au at 2.83 Å and 6 La (4 at 2.98 and 2 at 3.40 Å)", "Au": "2 Pd at 2.83 Å (180° apart) and 8 La at 3.40 Å"}, "shortest_distances_of_other_pairs_Å": {"Au–Au": 3.88}, "lowest_mixture_of_other_formulas": [{"formula": "La3Pd5", "space_group": "Fdd2", "share_of_atoms": 0.533, "formation_energy_eV_per_atom": -0.879, "structure_is_by_analogy": true}, {"formula": "La3Pd2Au3", "space_group": "Cmcm", "share_of_atoms": 0.267, "formation_energy_eV_per_atom": -0.9, "structure_is_from": "OQMD"}, {"formula": "LaAu", "space_group": "Cmcm", "share_of_atoms": 0.2, "formation_energy_eV_per_atom": -0.9, "structure_is_from": "the Materials Project"}], "energy_above_that_mixture_meV_per_atom": 3}, "notes_on_the_results": {"notes": ["Learned potentials relaxed some other structures of this formula and put them higher, and DFT didn't calculate them, so one may still be lower. The nearest is in space group P4/mbm, and is estimated to lie about 10 meV per atom higher.", "The relaxed crystal is itself among the listed phases, one built by analogy with a form of La₂Ni₂Au.", "No lower state came from starting with parallel or opposed spins."]}, "run_times": {"relaxation_and_ground_state": ["The learned potential PET-MAD, first guess at the structure, which DFT may not use (5 atoms): 10 s on 4 vCPUs (Intel Xeon).", "r²SCAN single point, 12 runs: from 8 s (5 atoms, 280 k-points, light settings) to 28 s (10 atoms, 135 k-points, spin-polarised, light settings) on 4 vCPUs (AMD EPYC), summing to 3.0 min.", "r²SCAN single point, 2 runs (10 atoms, spin-polarised, light settings): 18 s (168 k-points) and 20 s (192 k-points) on 16 vCPUs (AMD EPYC).", "r²SCAN relaxation (5 atoms, 320 k-points, 5 steps): 21 s on 4 vCPUs (AMD EPYC).", "r²SCAN single point with band energies (5 atoms, 384 k-points, bands at 302 k-points): 23 s on 4 vCPUs (AMD EPYC).", "r²SCAN single point with density of states (5 atoms, 160 k-points, 1,280-point k-mesh for the density of states): 17 s on 4 vCPUs (AMD EPYC).", "r²SCAN+SOC single point with density of states (5 atoms, 160 k-points, 1,280-point k-mesh for the density of states): 22 s on 16 vCPUs (AMD EPYC).", "Together these used 33 vCPU-minutes."]}}